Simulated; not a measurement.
{"formula": "K3Mg2VF9", "space_group": "P-3m1", "property": "refractive index and optical absorption", "method": {"name": "r²SCAN+U by independent particles, moved to HSE06's gap, without excitons, local fields, phonons or spin–orbit coupling", "program": "dft", "known_error": "We have no test on magnets, and in our tests on 54 other crystals with direct gaps over 1.2 eV, it missed the refractive index measured below the gap by 3% on average."}, "notes": ["In a magnet one shift for all transitions is crude, and those within an ion's own shell, which colour many such crystals, are missing.", "The onsets share the error of HSE06's gap. In our tests on 44 magnetic insulators of 3d metals, HSE06 missed the measured gap, mostly an edge of absorption, by 0.7 eV on average, and was usually too wide.", "The remaining notes are on the crystal's structure and ground state.", "In our tests on five chlorides and bromides, the gap in r²SCAN with a U was up to 1.5 eV too narrow. We have tested no fluoride, whose gap may be several eV too narrow.", "r²SCAN+U can choose the wrong magnetic order, or give one to a crystal that really has none."], "caution": "The crystal's structure or ground state is in some doubt; see the notes after the results.", "structure": {"cell": {"a": 5.696, "c": 6.987}, "sites": [["K", "1a", 0, 0, 0], ["K", "2d", "1/3", "2/3", 0.3359], ["Mg", "2d", "1/3", "2/3", 0.8396], ["V", "1b", 0, 0, 0.5], ["F", "3e", 0.5, 0, 0], ["F", "6i", 0.1708, 0.8292, 0.6731]], "relaxed_in": "r²SCAN+U (U = 1 eV on V)", "starting_structure": "a calculated one from the Alexandria database"}, "values": {"refractive_index_at_long_wavelengths": 1.45, "electronic_permittivity": 2.09, "refractive_index_at_589_nm": 1.45, "birefringence_at_long_wavelengths": 0.0, "birefringence_at_589_nm": 0.001, "abbe_number": 100, "onset_of_direct_absorption_at_1_per_μm_eV": 7.38, "onset_above_band_gap_eV": 3.29, "onset_of_direct_absorption_at_10_per_μm_eV": 9.5, "direct_absorption_at_589_nm_per_μm": 0, "efficiency_of_an_ideal_solar_cell_0.5_μm_thick_by_direct_absorption_percent": 0.0}, "ground_state": {"method": "r²SCAN+U", "program": "dft", "energy_above_hull_meV_per_atom": 0, "magnetic_order": "ferromagnetic", "kind_of_order_is_decided_in_this_method": false}, "notes_on_the_results": {"notes": ["Every transition is moved up by 0.91 eV, which makes the least direct gap 4.18 eV, as in HSE06. The band gap in HSE06 is 4.09 eV, and without phonons nothing is absorbed between the two.", "The transition across r²SCAN+U's least direct gap, at Γ, is forbidden or nearly so: its Kane energy 2|p|²/m is under 0.01 eV. No transition at that point up to 3.0 eV higher has a mean Kane energy of 1 eV.", "Direct absorption that is under 1 per μm, but can still matter in a thick piece, begins at the least direct gap of 4.18 eV.", "The polarisations' onsets lie close together: their spread, from where one reaches 1 per μm to where all do, is 0.03 eV.", "Up to 11 eV, the mean ε₂, smoothed by 0.1 eV, has peaks of 0.49 at 9.7 eV and 0.91 at 10.5 eV.", "The remaining notes are on the crystal's structure and ground state.", "The magnetic order is undecided, since the lowest states are too close to rank with confidence.", "The gap depends on the order: in r²SCAN+U and on the same k-points, another state, with opposed spins and no net moment, has a gap that is 0.09 eV wider."]}, "run_times": {"this_property": ["HSE06 single point with band energies (15 atoms, 36 k-points, bands at 4 k-points, spin-polarised): 41 s on 16 vCPUs (Intel Xeon).", "r²SCAN+U single point with independent-particle optics (15 atoms, 288 k-points, 112 bands, k·p interpolation between the k-points, spin-polarised): 46 s on 16 vCPUs (Intel Xeon).", "r²SCAN+U single point with independent-particle optics (15 atoms, 288 k-points, 1 k-point for the optics, 29 empty bands, spin-polarised): 29 s on 16 vCPUs (Intel Xeon).", "Together these used 31 vCPU-minutes."]}}